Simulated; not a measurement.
{"material": "amorphous Ga₂Ti₂O₇ on GaN", "family": "amorphous insulators on GaN and silicon carbide", "design": {"channel": "GaN", "host": "Ti", "guest": "Ga", "share": 0.5, "nitrogen": 0}, "what": "one cell of amorphous Ga₂Ti₂O₇", "formula": "Ga20Ti20O70", "method": "Quenched from the melt with the learned potential PET-MAD, which also gave the vibrations, and relaxed with its cell in r²SCAN (our DFT code). The gap with vibrations is from one snapshot, so its difference from the gap at rest is noisy. A gap is at Γ. It passes over one filled level for every 20 anions, and up to as many empty ones that are spread over fewer than ten atoms. The optical permittivity is from r²SCAN in VASP.", "check_against_measurements": {"summary": "Barriers for holes were compared with 18 photoemission values from three groups, mostly of simple oxides on GaN. A change of insulator within one group's values was 0.63 eV off, against 1.03 eV for predicting no change, but among the metal oxides alone it was hardly better than predicting no change. Barriers for electrons failed the same check (1.6 eV off, no better than no change), and oxynitrides, the interface's own dipole and the other properties are unchecked.", "properties": {"barrier for holes": {"bar": "missed, with an error in a change of 0.63 eV, where 0.5 was allowed and predicting no change gives 1.03", "least_change_taken_as_resolved": "0.65 eV"}}, "failed": {"barrier for electrons": "an error in a change of 1.63 eV, against a bar of 0.50 and 1.60 for predicting no change"}}, "known_limit": "Against 12 measured cases on GaN and SiC, ten of this method's conduction edges were within about 0.8 eV, as often high as low. MgO's was about 3 eV too low, and that of an oxide of Al and Ti 1.5 eV too high. So a change in the barrier for electrons between insulators was no better than predicting none.", "caveats": ["By our own rule, a cell is partly crystallised if its cations' strongest Bragg peak is over half a perfect crystal's. Glassy ones have 0.15 to 0.4 of it, and some lie between.", "The hybrid's gaps of these glasses can miss those of real films by about 2 eV either way. Silica's is 9.9 eV against a measured 8.9 (Afanas'ev and Stesmans, 2000), and MgO's barriers on GaN are 2.3 eV for holes and 0.1 for electrons, against a measured 1.2 and 2.8 (Supardan and colleagues, 2019)."], "quench_ps": 13.8, "partly_crystallised": false, "density_g_cm3": 4.176, "optical_permittivity_zz": 4.177, "gap_ev": {"r2scan": 3.448, "hse06": 4.636, "dielectric_dependent_pbe0": 5.302, "dielectric_dependent_pbe0_with_vibrations": 5.308}, "cations": {"Ga": {"anions_around": 4.45, "median_bond_angstrom": 1.888}, "Ti": {"anions_around": 5.3, "median_bond_angstrom": 1.92}}, "largest_force_left_ev_angstrom": 0.056, "structure_from_learned_potential": {"lattice_angstrom": [[11.173, 0.0, 0.0], [0.0, 11.173, 0.0], [0.0, 0.0, 11.173]], "sites_fractional": [["Ga", 0.721, 0.0748, 0.3791], ["O", 0.8572, 0.4887, 0.871], ["O", 0.0272, 0.3731, 0.3206], ["Ga", 0.1942, 0.9816, 0.0069], ["O", 0.0829, 0.2708, 0.5712], ["O", 0.2591, 0.3916, 0.7189], ["O", 0.6572, 0.3982, 0.663], ["Ti", 0.5142, 0.1241, 0.6368], ["O", 0.4587, 0.0173, 0.7409], ["O", 0.8584, 0.0144, 0.2698], ["O", 0.6872, 0.116, 0.7118], ["O", 0.0752, 0.0104, 0.5529], ["O", 0.2348, 0.4922, 0.9507], ["O", 0.7001, 0.8065, 0.1777], ["Ti", 0.7208, 0.3953, 0.2299], ["Ga", 0.1343, 0.9857, 0.7102], ["Ti", 0.8346, 0.9075, 0.1318], ["O", 0.9589, 0.7029, 0.7882], ["Ga", 0.944, 0.0486, 0.9198], ["Ti", 0.1646, 0.6481, 0.549], ["O", 0.132, 0.2472, 0.899], ["Ga", 0.4672, 0.6781, 0.6462], ["Ga", 0.4248, 0.1243, 0.8792], ["O", 0.7575, 0.8329, 0.6599], ["Ti", 0.5276, 0.3258, 0.002], ["O", 0.4991, 0.7921, 0.0485], ["O", 0.9863, 0.1711, 0.1191], ["O", 0.5002, 0.7897, 0.7649], ["O", 0.7467, 0.2203, 0.2957], ["Ti", 0.1403, 0.2854, 0.7279], ["Ti", 0.9706, 0.5538, 0.7221], ["O", 0.8981, 0.9735, 0.7734], ["O", 0.2136, 0.1343, 0.6861], ["O", 0.3848, 0.1408, 0.533], ["Ga", 0.238, 0.935, 0.2534], ["Ga", 0.3352, 0.7422, 0.0534], ["O", 0.158, 0.6163, 0.7216], ["Ti", 0.9923, 0.0111, 0.4076], ["O", 0.2756, 0.0325, 0.392], ["O", 0.0356, 0.4062, 0.0427], ["O", 0.2174, 0.5424, 0.4308], ["Ti", 0.2128, 0.3394, 0.0061], ["Ga", 0.846, 0.814, 0.8116], ["O", 0.089, 0.6044, 0.2205], ["O", 0.3134, 0.7208, 0.8911], ["Ga", 0.7893, 0.0013, 0.6496], ["Ga", 0.3886, 0.3405, 0.3781], ["Ti", 0.3476, 0.6512, 0.3545], ["Ti", 0.6172, 0.4611, 0.5237], ["O", 0.1011, 0.0131, 0.8741], ["Ga", 0.4179, 0.3853, 0.6825], ["O", 0.6571, 0.3544, 0.8918], ["O", 0.3697, 0.2618, 0.9679], ["Ti", 0.8318, 0.1672, 0.1578], ["Ti", 0.2761, 0.5741, 0.8223], ["Ga", 0.5929, 0.7619, 0.9111], ["O", 0.8132, 0.5709, 0.6581], ["Ti", 0.0108, 0.472, 0.1954], ["O", 0.2369, 0.8641, 0.6942], ["O", 0.3577, 0.6254, 0.1658], ["O", 0.3405, 0.9874, 0.9252], ["O", 0.0597, 0.7383, 0.4738], ["O", 0.0377, 0.5217, 0.5665], ["O", 0.7669, 0.0517, 0.0649], ["O", 0.2424, 0.2958, 0.4289], ["O", 0.6443, 0.5661, 0.1955], ["O", 0.4665, 0.3869, 0.524], ["O", 0.2156, 0.3189, 0.1661], ["O", 0.0711, 0.1436, 0.3663], ["O", 0.4738, 0.2473, 0.7457], ["O", 0.8698, 0.1995, 0.8903], ["O", 0.9533, 0.92, 0.0249], ["Ti", 0.5375, 0.8517, 0.2206], ["O", 0.7012, 0.4239, 0.3975], ["O", 0.6364, 0.6132, 0.855], ["Ti", 0.7795, 0.6746, 0.2564], ["Ti", 0.4918, 0.5227, 0.1621], ["O", 0.8521, 0.5201, 0.2243], ["O", 0.602, 0.9825, 0.3064], ["O", 0.7379, 0.8333, 0.9305], ["O", 0.4063, 0.9514, 0.2336], ["O", 0.348, 0.6893, 0.5329], ["O", 0.836, 0.0298, 0.4953], ["O", 0.4246, 0.5429, 0.7376], ["O", 0.429, 0.4856, 0.3157], ["O", 0.4535, 0.2072, 0.3087], ["O", 0.473, 0.4793, 0.0026], ["O", 0.9124, 0.765, 0.2167], ["Ga", 0.3609, 0.8777, 0.796], ["Ga", 0.107, 0.4018, 0.462], ["O", 0.2452, 0.7669, 0.3204], ["O", 0.017, 0.3936, 0.7707], ["O", 0.0725, 0.9127, 0.306], ["O", 0.572, 0.1542, 0.9535], ["Ga", 0.7027, 0.1923, 0.8583], ["O", 0.2163, 0.8439, 0.0973], ["Ga", 0.0648, 0.7437, 0.3042], ["Ga", 0.7534, 0.698, 0.569], ["Ti", 0.2073, 0.1436, 0.507], ["Ga", 0.9443, 0.3511, 0.9202], ["O", 0.5646, 0.3547, 0.1612], ["O", 0.7816, 0.7, 0.4111], ["O", 0.2019, 0.0671, 0.1469], ["O", 0.5925, 0.0861, 0.4938], ["Ga", 0.1193, 0.1948, 0.2145], ["O", 0.7978, 0.3249, 0.1044], ["O", 0.4932, 0.7382, 0.3249], ["Ti", 0.4499, 0.0665, 0.3739], ["Ti", 0.7133, 0.4911, 0.7988], ["O", 0.5984, 0.6278, 0.56]]}, "structure_after_r2scan": {"lattice_angstrom": [[11.643, -0.112, -0.197], [-0.112, 11.082, -0.529], [-0.197, -0.529, 10.729]], "sites_fractional": [["Ga", 0.702, 0.0941, 0.3951], ["O", 0.8507, 0.4925, 0.8662], ["O", 0.0371, 0.3502, 0.3025], ["Ga", 0.1893, 0.9618, 0.0079], ["O", 0.1093, 0.2945, 0.5536], ["O", 0.2678, 0.3745, 0.7428], ["O", 0.6823, 0.3769, 0.6764], ["Ti", 0.522, 0.1367, 0.67], ["O", 0.4301, 0.03, 0.7414], ["O", 0.864, 0.006, 0.2457], ["O", 0.676, 0.1002, 0.7347], ["O", 0.0286, 0.9736, 0.554], ["O", 0.2347, 0.4977, 0.9649], ["O", 0.6921, 0.814, 0.1822], ["Ti", 0.7158, 0.3961, 0.2293], ["Ga", 0.1242, 0.9754, 0.6947], ["Ti", 0.8329, 0.8812, 0.1046], ["O", 0.951, 0.7066, 0.7592], ["Ga", 0.9685, 0.077, 0.9268], ["Ti", 0.1996, 0.6846, 0.5784], ["O", 0.1113, 0.2447, 0.8883], ["Ga", 0.4821, 0.6634, 0.6547], ["Ga", 0.4092, 0.101, 0.9081], ["O", 0.7543, 0.8408, 0.6735], ["Ti", 0.5147, 0.3168, 0.9828], ["O", 0.5044, 0.8001, 0.044], ["O", 0.9893, 0.1536, 0.1004], ["O", 0.5069, 0.798, 0.7695], ["O", 0.7396, 0.2121, 0.2949], ["Ti", 0.1328, 0.2904, 0.7219], ["Ti", 0.9501, 0.5501, 0.6867], ["O", 0.9035, 0.9903, 0.7742], ["O", 0.1854, 0.1284, 0.6652], ["O", 0.3799, 0.201, 0.5664], ["Ga", 0.2331, 0.9263, 0.2595], ["Ga", 0.346, 0.7512, 0.0469], ["O", 0.1681, 0.6011, 0.7155], ["Ti", 0.9826, 0.0024, 0.4012], ["O", 0.2879, 0.0355, 0.4057], ["O", 0.0322, 0.4129, 0.0402], ["O", 0.2285, 0.5568, 0.4494], ["Ti", 0.2055, 0.3409, 0.0013], ["Ga", 0.8668, 0.8333, 0.8253], ["O", 0.0613, 0.5897, 0.2467], ["O", 0.3227, 0.7155, 0.8771], ["Ga", 0.7902, 0.0033, 0.653], ["Ga", 0.4025, 0.3534, 0.3759], ["Ti", 0.3659, 0.6625, 0.3641], ["Ti", 0.6505, 0.4643, 0.5471], ["O", 0.1095, 0.0048, 0.8706], ["Ga", 0.4098, 0.3653, 0.6624], ["O", 0.6714, 0.3389, 0.9307], ["O", 0.3557, 0.2512, 0.9649], ["Ti", 0.8391, 0.156, 0.1646], ["Ti", 0.2788, 0.5556, 0.8224], ["Ga", 0.6003, 0.761, 0.9103], ["O", 0.7965, 0.5615, 0.6177], ["Ti", 0.9798, 0.4571, 0.1965], ["O", 0.2312, 0.8522, 0.6836], ["O", 0.3813, 0.6453, 0.1627], ["O", 0.337, 0.9615, 0.9386], ["O", 0.079, 0.7406, 0.5048], ["O", 0.0118, 0.5145, 0.5406], ["O", 0.7628, 0.0773, 0.0352], ["O", 0.2548, 0.3101, 0.408], ["O", 0.6422, 0.5715, 0.1888], ["O", 0.4921, 0.402, 0.5226], ["O", 0.2127, 0.3071, 0.1558], ["O", 0.0778, 0.1265, 0.3719], ["O", 0.4972, 0.2781, 0.7698], ["O", 0.874, 0.2106, 0.8811], ["O", 0.9408, 0.9156, 0.9907], ["Ti", 0.538, 0.849, 0.2244], ["O", 0.6978, 0.4225, 0.3964], ["O", 0.6273, 0.6039, 0.8492], ["Ti", 0.7734, 0.6831, 0.2495], ["Ti", 0.4933, 0.5259, 0.1542], ["O", 0.8371, 0.5242, 0.246], ["O", 0.5937, 0.9976, 0.3005], ["O", 0.7455, 0.8251, 0.9396], ["O", 0.4004, 0.9402, 0.2338], ["O", 0.3699, 0.7103, 0.544], ["O", 0.8187, 0.0426, 0.4937], ["O", 0.414, 0.5346, 0.7229], ["O", 0.422, 0.4961, 0.3071], ["O", 0.4502, 0.2073, 0.3023], ["O", 0.4683, 0.4747, 0.9875], ["O", 0.8915, 0.7485, 0.1655], ["Ga", 0.3611, 0.8647, 0.7878], ["Ga", 0.1212, 0.4231, 0.4468], ["O", 0.253, 0.7676, 0.3325], ["O", 0.0141, 0.4018, 0.7537], ["O", 0.0694, 0.8902, 0.3042], ["O", 0.5566, 0.1462, 0.9607], ["Ga", 0.7138, 0.1682, 0.9018], ["O", 0.2144, 0.8272, 0.0933], ["Ga", 0.0914, 0.7312, 0.3349], ["Ga", 0.7497, 0.7078, 0.5641], ["Ti", 0.2275, 0.1713, 0.5001], ["Ga", 0.9444, 0.3618, 0.9005], ["O", 0.5621, 0.3561, 0.1524], ["O", 0.7908, 0.7368, 0.409], ["O", 0.1943, 0.0556, 0.1586], ["O", 0.5708, 0.1037, 0.5045], ["Ga", 0.1128, 0.1959, 0.2179], ["O", 0.8303, 0.3247, 0.1355], ["O", 0.5011, 0.7539, 0.347], ["Ti", 0.4485, 0.0706, 0.3661], ["Ti", 0.7025, 0.4649, 0.8308], ["O", 0.6019, 0.6293, 0.5547]]}, "run_times": ["r²SCAN and HSE06 on the channel's crystal in our DFT code (4 atoms): 11 s on 16 vCPUs (Intel Xeon).", "melt, quench and vibrations of the glass with PET-MAD, 6 runs (110 atoms): 2,395 to 4,242 s each on 4 vCPUs (AMD EPYC).", "r²SCAN relaxation of the glass in our DFT code, 6 runs (110 atoms): 220 to 949 s each on 16 vCPUs (AMD EPYC, Intel Xeon).", "levels of the glass in our DFT code, once with HSE06 and twice with dielectric-dependent PBE0, 6 runs (110 atoms): 337 to 811 s each on 16 vCPUs (AMD EPYC, Intel Xeon).", "melt and quench of the insulator on the channel with PET-MAD, 10 runs (298 atoms): 1,313 to 3,995 s each on 16 vCPUs (AMD EPYC).", "r²SCAN relaxation of the stack in our DFT code, 10 runs (388 atoms): 350 to 1,284 s each on 16 vCPUs (AMD EPYC, Intel Xeon)."]}